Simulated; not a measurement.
{"formula": "C14H6CuN7", "space_group": "C222_1", "property": "band gap", "method": {"name": "HSE06, without phonons or spin–orbit coupling, but for the values that name the coupling", "program": "dft", "known_error": "In our tests on 80 compounds of Cu or Ag, HSE06 missed the measured gap by 0.35 eV on average, and was usually too narrow."}, "notes": ["Coordinates of k are in the reciprocal axes of the conventional cell."], "values": {"band_gap_eV": 3.26, "gap_type": "indirect", "valence_top_at": "Γ", "conduction_bottom_at": "zone-boundary point k = (0.5, 0.5, 0)", "least_direct_gap_eV": 3.36, "least_direct_gap_at": "Γ", "band_gap_with_spin_orbit_eV": 3.23}, "structure": {"cell": {"a": 4.765, "b": 19.667, "c": 15.524}, "sites": [["Cu", "4a", 0.1996, 0, 0], ["C", "4b", 0, 0.014, 0.25], ["C", "4b", 0, 0.9427, 0.25], ["C", "8c", 0.1061, 0.1252, 0.2816], ["C", "8c", 0.1194, 0.4641, 0.8582], ["C", "8c", 0.1165, 0.3305, 0.0811], ["C", "8c", 0.1883, 0.1192, 0.5504], ["C", "8c", 0.1725, 0.0565, 0.3007], ["C", "8c", 0.2334, 0.1807, 0.3228], ["N", "4b", 0, 0.8838, 0.25], ["N", "8c", 0.0335, 0.0782, 0.5268], ["N", "8c", 0.0588, 0.4795, 0.5949], ["N", "8c", 0.1545, 0.2761, 0.8603], ["H", "8c", -0.0516, 0.3551, 0.1174], ["H", "8c", 0.0257, 0.3032, 0.0266], ["H", "8c", 0.2721, 0.205, 0.6228]], "relaxed_in": "r²SCAN+rVV10", "starting_structure": "a measured one from the Crystallography Open Database"}, "ground_state": {"method": "r²SCAN+rVV10", "program": "dft", "energy_above_hull_meV_per_atom": 352, "band_gap_eV": 2.17, "magnetic_order": "none"}, "notes_on_the_results": {"notes": ["The gap with spin–orbit coupling is HSE06's, less the 0.03 eV that the coupling takes from the gap in r²SCAN on this structure.", "The remaining notes are on the crystal's structure and ground state.", "Its volume ends 7% smaller than in the measured structure from which it began. The calculation leaves out thermal and zero-point expansion."]}, "run_times": {"this_property": ["HSE06 single point with band energies (56 atoms, 20 k-points, bands at 5 k-points): 99 s on 32 vCPUs (AMD EPYC).", "r²SCAN single point, 2 runs (56 atoms): 17 s (20 k-points) and 28 s (81 k-points) on 16 vCPUs (AMD EPYC).", "r²SCAN single point with band energies, 2 runs (56 atoms, 20 k-points): 21 s (bands at 32 k-points) and 28 s (bands at 29 k-points) on 16 vCPUs (AMD EPYC).", "r²SCAN+SOC single point with band energies (56 atoms, 20 k-points, with a search for the band edges over many further k-points): 3.1 min on 16 vCPUs (AMD EPYC).", "Together these used 2.1 vCPU-hours.", "Of these, the runs added for a study of the band edges with spin–orbit coupling (methods run: r²SCAN, r²SCAN+SOC) used 74 vCPU-minutes.", "A calculation may also rest on runs that weren't added for it."]}}